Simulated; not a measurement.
{"formula": "HfTiSi2As2", "space_group": "P4mm", "property": "Bader charges", "method": {"name": "r²SCAN, with Bader's analysis of the density", "program": "our DFT code", "known_error": "In our tests on over 100 crystals, our DFT code's and VASP's mean charges of an element differed by 0.01 e in the median, and by about 0.3 e at most, in perchlorates, where our DFT code's match a calculation with all the electrons."}, "notes": ["Sites are numbered by element in the order of the structure's list, and are given only where an element's atoms differ by 0.05 e or more.", "A Bader charge is not an oxidation state: in a salt it's usually smaller, and in an alloy it also counts how the atoms share the space.", "Our own script averages the atoms' charges, and gives any maximum of the density on a bond between two like atoms of a non-metal or metalloid to those atoms.", "Electrons between the atoms, as in an electride, count as an atom's unless the density has a maximum there.", "The values leave out spin–orbit coupling."], "values": {"mean_charges_e": {"Hf": 1.63, "Ti": 1.41, "Si": -0.56, "As": -0.96}, "charges_of_unlike_sites_e": {"As1": -0.88, "As2": -1.04}, "mean_basin_volumes_Å3": {"Hf": 13.2, "Ti": 9.9, "Si": 17.1, "As": 21.4}}, "structure": {"cell": {"a": 3.525, "c": 8.058}, "sites": [["Hf", "1a", 0, 0, 0], ["Ti", "1b", 0.5, 0.5, 0.4761], ["Si", "2c", 0.5, 0, 0.7286], ["As", "1a", 0, 0, 0.3633], ["As", "1b", 0.5, 0.5, 0.1323]], "relaxed_in": "r²SCAN", "starting_structure": "a calculated one from the Open Quantum Materials Database"}, "ground_state": {"method": "r²SCAN", "program": "our DFT code", "energy_above_hull_meV_per_atom": 45, "magnetic_order": "none"}, "run_times": {"this_property": ["Our DFT code, r²SCAN single point with Bader charges (6 atoms, 864 k-points): 22 s on 4 vCPUs (AMD EPYC)."]}}